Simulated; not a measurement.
{"formula": "Ti2Ir", "space_group": "Cmcm", "property": "relaxed structure and formation energy", "method": {"name": "r²SCAN", "program": "dft", "known_error": "On alloys and other crystals with few anions or none in our tests, it missed measured formation enthalpies by 0.05 eV per atom and volumes by 1.5% on average. Its competing phases and elements may have used any of our builds. Put on one zero, their energies agreed within 0.13 meV per atom in nine of ten, but about one magnetic run in fifty ended in another state."}, "notes": ["A learned potential took the relaxation's first steps, and DFT finished it. No distortion of lower symmetry was looked for, except any that an order of spins or orbitals brings, so the crystal may be unstable against one.", "The values with spin–orbit coupling rest on a further run, with no atom moved. All the others leave it out.", "The hull is built from a list of measured and predicted phases of these elements, in the same method. Most of those were relaxed by a learned potential and then loosely by DFT, which in a few left the potential's cell as it was.", "In our tests the cohesive energies of 22 transition metals missed by 0.4 eV per atom on average, and a compound carries its elements' errors in proportion.", "The states at the Fermi level are averaged over about 0.1 eV.", "A label such as Ti1 counts that element's sites, in the structure's order.", "The formation energy is relative to ω-Ti (lower in r²SCAN than its usual form) and fcc Ir."], "values": {"formation_energy_eV_per_atom": -0.761, "energy_above_hull_meV_per_atom": 20, "cohesive_energy_eV_per_atom": 6.26, "band_gap_eV": 0.0, "states_at_fermi_level_per_eV_per_atom": 0.6, "unenhanced_sommerfeld_coefficient_mJ_per_K2_per_mol_of_atoms": 1.41, "density_g_per_cm3": 10.48, "volume_Å3_per_atom": 15.21, "magnetic_order": "none", "formation_energy_with_spin_orbit_eV_per_atom": -0.758, "band_gap_with_spin_orbit_eV": 0.0, "states_at_fermi_level_with_spin_orbit_per_eV_per_atom": 0.61, "dimensions_of_bonding": 3, "is_polar": false, "nearest_neighbours_Å": {"Ti–Ir": 2.68}, "neighbours": {"Ti1": "6 Ir (4 at 2.69 and 2 at 2.70 Å) and 8 Ti at 2.79 to 3.14 Å", "Ti2": "4 Ir (2 at 2.68 and 2 at 3.22 Å) and 10 Ti at 2.69 to 3.10 Å", "Ir": "10 Ti (8 at 2.68 to 2.70 and 2 at 3.22 Å) and 4 Ir (2 at 3.07 and 2 at 3.12 Å)"}, "lowest_mixture_of_other_formulas": [{"formula": "Ti5Ir3", "space_group": "P4/mmm", "share_of_atoms": 0.667, "formation_energy_eV_per_atom": -0.807, "structure_is_from": "Alexandria"}, {"formula": "Ti3Ir", "space_group": "Pm-3n", "share_of_atoms": 0.333, "formation_energy_eV_per_atom": -0.614, "structure_is_from": "the Materials Project"}], "energy_above_that_mixture_meV_per_atom": -18}, "structure": {"cell": {"a": 3.066, "b": 13.478, "c": 4.418}, "sites": [["Ti", "4c", 0, 0.083, 0.25], ["Ti", "4c", 0, 0.7556, 0.25], ["Ir", "4c", 0, 0.4183, 0.25]], "relaxed_in": "r²SCAN", "before_relaxation": {"source": "a calculated one from the Open Quantum Materials Database", "space_group": "Cmcm", "cell": {"a": 3.062, "b": 13.473, "c": 4.425}, "sites": [["Ti", "4c", 0, 0.0831, 0.25], ["Ti", "4c", 0, 0.7544, 0.25], ["Ir", "4c", 0, 0.4177, 0.25]]}}, "notes_on_the_results": {"notes": ["The crystal lies 20 meV per atom above another structure of this formula, one built by analogy with a form of Ti₂Rh, in space group I4/mmm. That structure has a formation energy of −0.781 eV per atom and 15.3 Å³ per atom, and is listed with 3 atoms in its primitive cell. On its own mesh of k-points, that structure's gap is zero in r²SCAN.", "No lower state came from starting with parallel or opposed spins. The first, coarse run had moments, which died in the relaxation."]}, "run_times": {"relaxation_and_ground_state": ["The learned potential PET-MAD, first guess at the structure, which DFT may not use (6 atoms): 11 s on 4 vCPUs (AMD EPYC).", "r²SCAN single point, 10 runs: from 7 s (6 atoms, 360 k-points, light settings) to 39 s (12 atoms, 200 k-points, spin-polarised, light settings) on 4 vCPUs (AMD EPYC), summing to 2.6 min.", "r²SCAN single point, 3 runs (12 atoms, spin-polarised, light settings): from 10 s (192 k-points) to 17 s (200 k-points) on 16 vCPUs (AMD EPYC), summing to 43 s.", "r²SCAN relaxation, 2 runs (6 atoms, 450 k-points, spin-polarised, 8 steps): 16 to 19 s each on 16 vCPUs (AMD EPYC).", "r²SCAN single point with band energies (6 atoms, 560 k-points, bands at 375 k-points): 7 s on 16 vCPUs (AMD EPYC).", "r²SCAN single point with density of states (6 atoms, 288 k-points, 2,304-point k-mesh for the density of states): 16 s on 4 vCPUs (AMD EPYC).", "r²SCAN+SOC single point with density of states (6 atoms, 288 k-points, 2,304-point k-mesh for the density of states): 23 s on 16 vCPUs (AMD EPYC).", "Together these used 41 vCPU-minutes."]}}